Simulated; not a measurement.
{"formula": "Sr2CaSnSe4", "space_group": "P2/m", "property": "lattice thermal conductivity", "of": {"temperature_K": 300}, "method": {"name": "the phonons' Boltzmann equation with three-phonon, four-phonon and isotope scattering, and wave-like tunnelling between branches, on forces from r²SCAN+rVV10", "program": "The DFT code, phono3py 4.13 and FourPhonon 1.3, with our own scripts for the force constants", "known_error": "In our test of r²SCAN near 300 K on 44 crystals that are bonded in three dimensions, it lay typically 13% above single crystals' measured values and 50% above polycrystals', and one in ten was off by a factor of 2."}, "notes": ["Sr and Ca are ordered here on sites with like surroundings, over which a real sample may mix them at random. The conductivity is the ordered model's. Scattering by disorder is left out, so the disordered alloy's may be several times lower, above all where it mixes unlike masses.", "The conductivity is a mean over directions, for the perfect lattice as it is at 0 K, whether or not that survives to this temperature.", "The force constants were fitted to the forces in 178 randomly displaced supercells, with Born charges found by perturbation theory with r²SCAN.", "The strongest bonds set the cubic forces' share, which says little of a loosely held atom.", "The carriers' medians are weighted by the heat that each mode carries, and that of the free path needn't be the product of the other two. These medians follow whichever modes still carry the heat, so more scattering can raise them.", "Branches are counted from the lowest at each wavevector.", "The phonons' mesh has 1,377 wavevectors, and a listed mode's share of the heat is that of all its equivalent wavevectors together. The modes nearest Γ also stand for the longer waves that the mesh misses, so their shares, and those of the lowest frequencies, depend on the mesh. The four-phonon rates are sampled at random, so the lifetime and share of a mode that is scattered mostly that way can be far off.", "Tunnelling between branches is in the conductivity, and is left out of the shares of the heat and of the medians.", "An element's sites are numbered in the order in which the structure lists them.", "Wavevectors q are in the reciprocal axes of the conventional cell.", "The values leave out spin–orbit coupling.", "The remaining notes are on the crystal's structure and ground state.", "The gap in r²SCAN+rVV10 is typically 20 to 30% too narrow, by our tests."], "structure": {"cell": {"a": 7.47, "b": 4.32, "c": 7.512, "beta": 109.41}, "sites": [["Sr", "1a", 0, 0, 0], ["Sr", "1f", 0, 0.5, 0.5], ["Ca", "1e", 0.5, 0.5, 0], ["Sn", "1g", 0.5, 0, 0.5], ["Se", "2m", 0.2611, 0, 0.7567], ["Se", "2n", 0.2586, 0.5, 0.2489]], "relaxed_in": "r²SCAN+rVV10", "starting_structure": "a calculated one from the Alexandria database"}, "values": {"conductivity_W_per_m_K": 2.4, "conductivity_by_axis_W_per_m_K": {"a": 2.2, "b": 2.6, "c": 2.3}, "isotopically_pure_conductivity_W_per_m_K": 2.4, "conductivity_in_100_nm_grains_W_per_m_K": 1.8, "conductivity_by_axis_within_one_100_nm_grain_W_per_m_K": {"a": 1.7, "b": 2.0, "c": 1.8}, "frequency_below_which_heat_is_carried_in_100_nm_grains_cm-1": {"50%": 64, "90%": 130}, "percent_of_heat_by_the_lowest_three_branches_in_100_nm_grains": 51, "lattice_thermal_diffusivity_mm2_per_s": 1.7, "isochoric_heat_capacity_MJ_per_m3_K": 1.41, "heat_carriers": {"median_free_path_nm": 14, "median_speed_km_per_s": 1.9, "median_lifetime_ps": 6.7, "percent_of_heat_capacity_that_carries_half_the_heat": 1.9}, "frequency_below_which_heat_is_carried_cm-1": {"50%": 47, "90%": 124}, "percent_of_heat_by_frequency_cm-1": {"0 to 20": 18, "20 to 40": 25, "40 to 60": 16, "60 to 80": 12, "80 to 100": 8, "100 to 120": 9, "120 to 140": 7, "140 to 160": 2, "over 160": 3}, "percent_of_heat_by_branch": {"1": 30, "2": 18, "3": 13, "4": 3, "5": 4, "6": 4, "7 to 24": 27}, "modes_that_carry_the_most_heat": [{"branch": 1, "at": "q = (0, 1/17, 0)", "equivalent_wavevectors": 2, "frequency_cm-1": 9, "speed_km_per_s": 2.1, "lifetime_ps": 330, "percent_of_heat": 3.0}, {"branch": 2, "at": "q = (1/9, 0, −1/9)", "equivalent_wavevectors": 2, "frequency_cm-1": 13, "speed_km_per_s": 2.0, "lifetime_ps": 220, "percent_of_heat": 2.2}, {"branch": 1, "at": "q = (0, 1/17, 1/9)", "equivalent_wavevectors": 4, "frequency_cm-1": 14, "speed_km_per_s": 2.0, "lifetime_ps": 120, "percent_of_heat": 2.0}, {"branch": 1, "at": "q = (1/9, 1/17, 0)", "equivalent_wavevectors": 4, "frequency_cm-1": 14, "speed_km_per_s": 2.1, "lifetime_ps": 120, "percent_of_heat": 2.0}, {"branch": 1, "at": "q = (1/9, 0, −1/9)", "equivalent_wavevectors": 2, "frequency_cm-1": 12, "speed_km_per_s": 2.0, "lifetime_ps": 190, "percent_of_heat": 1.9}, {"branch": 3, "at": "q = (1/9, 0, 0)", "equivalent_wavevectors": 2, "frequency_cm-1": 21, "speed_km_per_s": 4.0, "lifetime_ps": 40, "percent_of_heat": 1.5}, {"branch": 3, "at": "q = (0, 0, 1/9)", "equivalent_wavevectors": 2, "frequency_cm-1": 21, "speed_km_per_s": 4.0, "lifetime_ps": 37, "percent_of_heat": 1.4}, {"branch": 1, "at": "q = (1/9, 1/17, 1/9)", "equivalent_wavevectors": 4, "frequency_cm-1": 20, "speed_km_per_s": 2.0, "lifetime_ps": 72, "percent_of_heat": 0.9}], "heat_capacity_weighted_anharmonic_linewidth_percent_of_frequency": 3.1, "cubic_forces_at_classical_thermal_displacements_percent_of_harmonic": 20, "four_phonon_percent_of_heat_carrying_phonons_scattering": 16, "tunnelling_percent_of_conductivity": 12}, "ground_state": {"method": "r²SCAN+rVV10", "program": "dft", "energy_above_hull_meV_per_atom": 43, "magnetic_order": "none"}, "notes_on_the_results": {"notes": ["The conductivity would be 21% higher without four-phonon scattering, and 1% lower in the relaxation-time approximation.", "Our own correction for the longest sound waves, which phono3py's mesh samples poorly, gives 8% of the conductivity.", "The grains' walls are taken to scatter every phonon. The conductivity in grains includes 0.28 W/(m K) of tunnelling, which was calculated again with the walls' scattering added to the modes' widths. The values by axis within one grain include tunnelling.", "Tunnelling isn't calculated again for the mean values without four-phonon scattering and with one isotope of each element, but is held at 0.28 W/(m K).", "By the fitted force constants, the lowest optical mode at Γ is 49 cm⁻¹, moving the atoms mostly along b, with 80% of its kinetic energy on Sn and 11% on Se; and the lowest mode of the waves that double the cell, at q = (0, 1/2, 0), is 32 cm⁻¹, with 67% of its kinetic energy on Sn and 23% on Se (22% on Se2). Under 40 cm⁻¹ the fit can be off by tens of cm⁻¹, and can hide a weak instability. A mode can be low because its atoms are heavy, so these shares needn't show which atom is held most loosely.", "A separate calculation of its harmonic spectrum, by frozen waves, found no imaginary mode at its own wavevectors."]}, "run_times": {"this_property": ["Drawing of randomly displaced supercells: 1 s on 4 vCPUs (AMD EPYC).", "r²SCAN+rVV10 single point, 156 runs: from 7 s (32 atoms, 2×2×2 k-mesh) to 19 s (32 atoms, 16 k-points) on 16 vCPUs, summing to 30 min.", "r²SCAN+rVV10 single point, 26 runs (24 atoms): from 13 s to 18 s (both of those: 2×2×2 k-mesh) on 4 vCPUs (AMD EPYC), summing to 7.0 min.", "r²SCAN DFPT permittivity and Born charges with their ground state (8 atoms, 80 k-points, further k-points of its own for the field's response): 47 s on 16 vCPUs (AMD EPYC).", "phono3py and FourPhonon, phonon Boltzmann transport with three-phonon scattering and randomly sampled four-phonon processes, after a fit of force constants to given forces (8 atoms, 1,377 three-phonon q-points): 8.6 min on 16 vCPUs (AMD EPYC).", "Together these used 11 vCPU-hours."]}}